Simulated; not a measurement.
{"formula": "K3TiF6", "space_group": "P-1", "property": "band gap and magnetic moments under pressure", "method": {"name": "r²SCAN+U (U = 1.4 eV on Ti), from cells of slightly less and more volume with the shape and atoms relaxed, at 0 K", "program": "dft", "known_error": "In our tests of r²SCAN on nine mostly stiff crystals without moments, the gap's dE/d ln V was on average 1.0 eV from the measured one and its dE/dP 7 meV per GPa, though a soft crystal's error per GPa can be many times that, and those tests say nothing of a magnet's slopes."}, "notes": ["The remaining notes are on the crystal's structure and ground state.", "In our tests on five chlorides and bromides, the gap in r²SCAN with a U was up to 1.5 eV too narrow. We have tested no fluoride, whose gap may be several eV too narrow.", "r²SCAN+U can choose the wrong magnetic order, or give one to a crystal that really has none.", "A U can give moments to a compound with one d electron that really has none, as it does the metal SrVO₃, and VO₂, whose ions really pair."], "caution": "Some of these results are doubtful; see the notes after them.", "structure": {"cell": {"a": 6.004, "b": 6.252, "c": 6.123, "alpha": 91.17, "beta": 117.56, "gamma": 119.03}, "sites": [["K", "1a", 0, 0, 0], ["K", "2i", 0.495, 0.2578, 0.7264], ["Ti", "1g", 0, 0.5, 0.5], ["F", "2i", 0.0437, 0.8009, 0.3683], ["F", "2i", 0.0722, 0.6807, 0.8112], ["F", "2i", 0.4453, 0.6572, 0.6806]], "relaxed_in": "r²SCAN+U (U = 1.4 eV on Ti)", "starting_structure": "a calculated one from the Open Quantum Materials Database"}, "values": {"gap_slope_with_pressure_meV_per_GPa": -11.3, "gap_slope_with_log_volume_eV": 0.4, "least_direct_gap_slope_with_log_volume_eV": 0.26, "log_moment_slope_with_log_volume": 0.19, "hydrostatic_bulk_modulus_GPa": 35.3}, "ground_state": {"method": "r²SCAN+U", "program": "dft", "energy_above_hull_meV_per_atom": 15, "band_gap_eV": 2.07, "magnetic_order": "ferromagnetic", "kind_of_order_is_decided_in_this_method": false}, "notes_on_the_results": {"notes": ["With 2% less and more volume (steps of 0.02 in ln V), and the shape and atoms relaxed, in the same magnetic order, the pressure changes by +0.71 and −0.70 GPa, which is a bulk modulus of 35.3 GPa. Each 1% of volume changes a by 0.43%, b by −0.10% and c by 0.92%, and the angles too.", "The r²SCAN+U gap changes by −8 meV when squeezed and by +8 meV when stretched, so dE/d ln V is 0.40 eV and dE/dP is −11.3 meV per GPa.", "The least direct gap changes by −2 meV when squeezed and by +8 meV when stretched, so its dE/d ln V is 0.26 eV and its dE/dP is −7.5 meV per GPa. The two sides differ, so that slope is rough.", "The integral of the spin density's size, which is 0.11 μB per atom, changes by −0.38% when squeezed and by +0.36% when stretched, so d ln m/d ln V is 0.19. The net moment doesn't change.", "A slope of under 1 eV in the volume is within the method's error, so even its sign is unsure.", "The remaining notes are on the crystal's structure and ground state.", "The crystal lies 15 meV per atom above another structure of this formula, one built by analogy with a form of K₃TiCl₆, in space group P2_1/c.", "The magnetic order is undecided, since the lowest states are too close to rank with confidence."]}, "run_times": {"this_property": ["r²SCAN+U relaxation in a fixed cell, 11 runs (10 atoms, 6×6×6 k-mesh, spin-polarised): from 26 s (1 step) to 2.2 min (5 steps) on 16 vCPUs, summing to 14 min.", "r²SCAN+U single point with band energies, 3 runs (10 atoms, 6×6×6 k-mesh, bands at 119 k-points, spin-polarised): 12 to 25 s each on 16 vCPUs, summing to 49 s.", "Together these used 3.9 vCPU-hours."]}}